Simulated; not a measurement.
{"material": "amorphous SiO₂/largely crystalline HfO₂ with an oxide layer of Te", "family": "dipole layers between amorphous silica and largely crystalline hafnia", "design": {"dopant": "Te", "codopant": null, "share": 50}, "added_cations_1e14_per_cm2": {"Te": 7.26}, "method": "Learned potentials made this structure. NEP89 quenched the two films, and PET-MAD relaxed them, and then, with every mass set to 25 u, melted the middle of the stack at 5000 K, held it at 3200 K for 4.5 ps, cooled it to 1400 K in 9 ps and then to 100 K, and relaxed it. r²SCAN at 500 eV (PAW, Γ point, dipole correction) then relaxed it for up to 12 steps, towards 0.12 eV/Å. Atoms tagged 0 stayed where the potentials put them, and those tagged 2 moved as one body. The undoped stacks' and crystalline oxides' values were calculated beforehand in the DFT code, with the same PAW files. A threshold shift is the vacuum step of a blank, which is the same stack with a layer of HfO₂, less this stack's.", "check_against_measurements": "This method missed its check: for six elements, differences between mean shifts were 0.32 V off, where 0.25 was allowed and predicting no change gives 0.44. That supports a large change's direction, and not its size. The other quantities are unchecked. No measured shift was compared for Te.", "limits": "There is no silicon channel, gate metal or fixed charge, and the layer was put at the interface by hand. The potentials have no explicit long-range electrostatics. PET-MAD's energies favour large dipoles more than r²SCAN's do, so it probably exaggerates differences between layers. The slab's free faces can set its gap. The melt's height is fixed by an assumed volume for each oxide, which the added thickness mostly repeats.", "note": "This is one small glass. Its step scatters from glass to glass by 0.6 to 1.2 V, depending on the layer, so only the mean of many is a prediction. A state's shares are as the DFT code divides it among the atoms, and another division would give other shares.", "zero_of_the_shifts": "The blank only adds HfO₂ to HfO₂, which should shift nothing, yet its vacuum step lies 0.26 ± 0.05 V from that of the stack with no layer, for an unknown cause. So the zero of these shifts is unsure by about that much, and those from the blank were mostly more negative than the measured ones.", "threshold_shift_of_all_cells_V": {"mean": -0.907, "standard_error": 0.072, "cells": 128, "mean_from_the_stack_with_no_layer": -0.642}, "r2SCAN": {"vacuum_step_hafnia_less_silica_eV": 1.584, "slab_gap_eV": 0.832, "highest_filled_state_shares": {"O": 0.81, "Si": 0.0, "Hf": 0.04, "Te": 0.14}, "lowest_empty_state_shares": {"O": 0.49, "Si": 0.06, "Hf": 0.0, "Te": 0.45}, "threshold_shift_V": -3.274, "largest_force_left_eV_per_angstrom": 0.096, "dopants": {"Te": {"effective_coordination_number": 3.39, "oxygen_bond_angstrom": 1.942, "share_of_its_oxygens_on_Si": 0.27, "share_of_its_oxygens_on_Hf": 0.58}}, "Si_O_Si_bridges": 44, "oxygens_on_one_Si": 8, "O_O_bonds": 0}, "structure_from_the_learned_potentials": {"cell_angstrom": [10.5, 10.5, 30.0], "elements": "O O O O O O O O O Si O O Si Si O Si Si Si O O O O O O O Si O O O O O Si O O O O O O O O O O Si Si Si O Si O O O Si O O O Si Si O O Si Si Si O Si O Si Si O O Si O Si Si O Hf O O O O O O O Hf Hf O O O Hf Hf O Hf O O O Hf Hf O Hf O O O Hf O O O O O O Hf O O O O Hf O O Hf O Hf Hf O O O O Hf O Hf O O O O O Hf O Hf Hf O Hf Hf O Hf O Hf O O O O Te O Te O O Te O O Te Te Te O O Te O O O O O O Te O", "tags": "100100010010101110101101110110001101111000110010000000101110111110110000222121121221112121122211111112121211212221111122122112111222221221222122111111111111111111111111", "positions_angstrom": [[0.805, 1.973, 9.886], [7.977, 2.748, 6.835], [0.426, 9.484, 7.417], [4.287, 0.554, 12.471], [2.584, 2.646, 5.708], [4.185, 0.449, 6.169], [9.515, 9.741, 5.231], [1.58, 5.906, 9.8], [2.039, 4.202, 7.734], [7.746, 1.691, 8.031], [8.915, 7.83, 11.723], [6.371, 1.012, 7.574], [2.205, 1.172, 9.475], [0.568, 9.525, 5.791], [9.33, 2.259, 11.952], [5.422, 5.556, 9.54], [1.592, 5.794, 11.42], [9.56, 9.828, 8.205], [6.693, 1.583, 12.05], [1.297, 8.131, 5.294], [8.572, 5.882, 10.163], [7.561, 0.407, 19.556], [8.597, 4.931, 5.594], [7.184, 9.242, 10.028], [7.974, 2.321, 9.564], [4.072, 4.566, 12.192], [0.085, 3.268, 6.206], [8.035, 5.53, 12.708], [5.849, 7.131, 9.583], [8.351, 9.051, 7.45], [9.152, 0.88, 8.035], [5.559, 10.349, 6.827], [4.494, 3.08, 12.562], [0.032, 5.627, 11.861], [2.138, 6.81, 7.469], [2.219, 10.35, 10.495], [9.723, 9.382, 9.738], [8.298, 1.251, 14.133], [2.506, 4.478, 11.685], [9.245, 4.48, 8.178], [2.243, 1.184, 7.86], [7.773, 6.522, 7.545], [9.033, 6.23, 11.681], [5.312, 1.772, 12.921], [9.147, 3.828, 6.669], [1.614, 5.299, 5.411], [7.351, 2.305, 14.981], [8.038, 7.598, 5.208], [1.598, 0.23, 5.458], [6.657, 4.666, 8.804], [1.607, 3.85, 6.216], [4.051, 5.562, 8.727], [10.165, 6.702, 6.574], [6.602, 9.758, 5.687], [8.194, 1.201, 12.535], [1.216, 6.734, 6.134], [4.122, 5.56, 13.437], [7.941, 3.756, 14.571], [5.723, 8.743, 9.503], [2.69, 1.112, 6.29], [7.907, 5.373, 14.347], [2.246, 7.07, 12.18], [8.573, 9.142, 10.858], [4.668, 9.371, 10.557], [3.792, 0.163, 10.962], [8.066, 5.465, 8.725], [5.112, 5.025, 11.019], [8.631, 10.282, 11.974], [8.619, 6.443, 6.172], [5.19, 9.317, 8.059], [2.451, 5.576, 8.482], [8.099, 9.102, 5.838], [5.504, 3.953, 22.975], [4.034, 7.454, 24.362], [2.738, 2.207, 24.737], [3.968, 5.635, 20.764], [5.18, 9.203, 24.788], [5.487, 9.609, 18.399], [1.256, 5.751, 21.152], [8.033, 3.955, 22.785], [4.953, 4.324, 16.807], [6.62, 5.703, 23.266], [1.37, 2.206, 23.262], [3.403, 3.976, 19.021], [2.416, 6.198, 17.34], [7.595, 4.732, 17.767], [1.371, 9.205, 23.26], [2.384, 5.939, 19.422], [10.432, 2.203, 24.789], [5.456, 0.428, 20.25], [3.686, 7.56, 19.127], [2.739, 9.208, 24.735], [2.737, 5.709, 24.736], [4.034, 0.453, 24.365], [0.142, 3.899, 20.611], [7.438, 2.037, 16.536], [4.633, 3.586, 20.795], [4.807, 7.47, 16.543], [3.809, 1.721, 20.457], [1.681, 8.759, 14.102], [7.606, 8.783, 18.992], [2.784, 7.455, 22.778], [9.087, 9.114, 20.585], [5.179, 5.703, 24.787], [8.796, 7.16, 19.239], [7.988, 5.706, 24.741], [9.304, 5.457, 20.907], [6.108, 6.042, 16.876], [0.254, 3.956, 22.976], [6.241, 7.039, 19.019], [0.255, 7.456, 22.974], [10.432, 9.205, 24.788], [9.285, 7.455, 24.368], [0.97, 7.607, 19.223], [6.158, 2.135, 21.229], [7.631, 5.596, 19.774], [5.827, 1.95, 14.449], [0.601, 9.379, 18.148], [4.033, 3.953, 24.366], [8.034, 0.455, 22.783], [1.215, 9.169, 21.259], [7.99, 2.207, 24.742], [8.035, 7.454, 22.783], [2.241, 0.302, 20.584], [6.173, 4.083, 19.608], [6.621, 2.205, 23.267], [9.125, 2.656, 20.36], [0.924, 10.236, 16.345], [7.556, 7.587, 16.951], [2.784, 0.455, 22.779], [5.506, 0.455, 22.975], [9.286, 0.454, 24.366], [0.255, 0.455, 22.971], [1.369, 5.707, 23.262], [4.98, 7.514, 20.733], [5.18, 2.204, 24.792], [6.622, 9.205, 23.265], [9.165, 0.666, 20.73], [5.508, 7.454, 22.974], [9.284, 3.954, 24.369], [7.989, 9.207, 24.74], [10.212, 7.429, 20.763], [2.781, 3.955, 22.781], [10.431, 5.705, 24.79], [1.62, 5.962, 14.688], [3.692, 10.341, 15.546], [2.007, 10.5, 14.828], [0.14, 7.56, 16.752], [3.708, 3.04, 17.368], [9.07, 9.446, 17.618], [2.136, 3.698, 16.366], [9.054, 8.136, 15.92], [5.484, 1.911, 18.425], [9.11, 6.249, 14.999], [7.212, 2.752, 18.383], [3.902, 8.818, 17.602], [1.008, 5.308, 16.536], [0.211, 0.379, 19.484], [6.535, 5.899, 14.961], [9.713, 2.977, 10.263], [6.441, 6.019, 21.272], [2.484, 10.184, 18.676], [0.786, 4.601, 18.847], [6.443, 9.033, 20.959], [1.246, 2.204, 21.169], [4.022, 9.591, 20.809], [2.966, 7.112, 14.017], [3.739, 1.552, 10.01]]}, "structure_after_r2SCAN": {"cell_angstrom": [10.5, 10.5, 30.0], "elements": "O O O O O O O O O Si O O Si Si O Si Si Si O O O O O O O Si O O O O O Si O O O O O O O O O O Si Si Si O Si O O O Si O O O Si Si O O Si Si Si O Si O Si Si O O Si O Si Si O Hf O O O O O O O Hf Hf O O O Hf Hf O Hf O O O Hf Hf O Hf O O O Hf O O O O O O Hf O O O O Hf O O Hf O Hf Hf O O O O Hf O Hf O O O O O Hf O Hf Hf O Hf Hf O Hf O Hf O O O O Te O Te O O Te O O Te Te Te O O Te O O O O O O Te O", "tags": "100100010010101110101101110110001101111000110010000000101110111110110000222121121221112121122211111112121211212221111122122112111222221221222122111111111111111111111111", "positions_angstrom": [[0.728, 1.952, 9.835], [7.977, 2.748, 6.835], [0.426, 9.484, 7.417], [4.234, 0.587, 12.444], [2.584, 2.646, 5.708], [4.185, 0.449, 6.169], [9.515, 9.741, 5.231], [1.559, 5.886, 9.783], [2.039, 4.202, 7.734], [7.746, 1.691, 8.031], [8.901, 7.814, 11.72], [6.371, 1.012, 7.574], [2.161, 1.189, 9.479], [0.568, 9.525, 5.791], [9.284, 2.23, 11.974], [5.414, 5.547, 9.562], [1.554, 5.777, 11.422], [9.56, 9.828, 8.205], [6.638, 1.576, 12.057], [1.297, 8.131, 5.294], [8.546, 5.893, 10.158], [7.474, 0.219, 19.649], [8.597, 4.931, 5.594], [7.179, 9.224, 10.01], [7.997, 2.323, 9.555], [4.044, 4.6, 12.227], [0.085, 3.268, 6.206], [7.963, 5.5, 12.682], [5.814, 7.134, 9.585], [8.351, 9.051, 7.45], [9.152, 0.88, 8.035], [5.559, 10.349, 6.827], [4.479, 3.115, 12.607], [-0.023, 5.552, 11.807], [2.138, 6.81, 7.469], [2.192, 10.362, 10.474], [9.711, 9.365, 9.727], [8.244, 1.159, 14.144], [2.49, 4.47, 11.661], [9.245, 4.48, 8.178], [2.243, 1.184, 7.86], [7.773, 6.522, 7.545], [8.992, 6.209, 11.702], [5.256, 1.78, 12.95], [9.147, 3.828, 6.669], [1.614, 5.299, 5.411], [7.315, 2.246, 14.988], [8.038, 7.598, 5.208], [1.598, 0.23, 5.458], [6.657, 4.666, 8.804], [1.607, 3.85, 6.216], [4.051, 5.562, 8.727], [10.165, 6.702, 6.574], [6.602, 9.758, 5.687], [8.127, 1.17, 12.555], [1.216, 6.734, 6.134], [4.07, 5.658, 13.401], [7.926, 3.657, 14.47], [5.707, 8.744, 9.518], [2.69, 1.112, 6.29], [7.837, 5.288, 14.338], [2.133, 7.058, 12.192], [8.564, 9.122, 10.858], [4.648, 9.414, 10.531], [3.763, 0.196, 10.953], [8.066, 5.465, 8.725], [5.096, 5.004, 11.021], [8.596, 10.286, 11.936], [8.619, 6.443, 6.172], [5.19, 9.317, 8.059], [2.451, 5.576, 8.482], [8.099, 9.102, 5.838], [5.423, 3.76, 22.976], [3.953, 7.261, 24.363], [2.657, 2.014, 24.738], [3.874, 5.485, 20.733], [5.1, 9.01, 24.789], [5.452, 9.432, 18.473], [1.183, 5.541, 21.134], [7.952, 3.762, 22.786], [4.832, 4.152, 16.808], [6.539, 5.51, 23.266], [1.288, 2.014, 23.263], [3.303, 3.777, 19.026], [2.296, 6.008, 17.326], [7.506, 4.538, 17.78], [1.29, 9.012, 23.261], [2.297, 5.796, 19.404], [10.351, 2.01, 24.79], [5.405, 0.231, 20.331], [3.607, 7.425, 19.073], [2.658, 9.015, 24.736], [2.656, 5.516, 24.737], [3.953, 0.26, 24.366], [0.072, 3.695, 20.611], [7.429, 1.998, 16.531], [4.528, 3.41, 20.812], [4.685, 7.273, 16.592], [3.743, 1.519, 20.415], [1.341, 8.591, 14.157], [7.523, 8.602, 19.038], [2.703, 7.262, 22.778], [9.065, 8.937, 20.543], [5.098, 5.51, 24.788], [8.691, 6.966, 19.284], [7.907, 5.513, 24.742], [9.228, 5.24, 20.906], [6.01, 5.87, 16.899], [0.173, 3.763, 22.976], [6.154, 6.839, 19.032], [0.174, 7.263, 22.976], [10.351, 9.012, 24.789], [9.204, 7.262, 24.368], [0.875, 7.395, 19.255], [6.056, 1.986, 21.229], [7.54, 5.402, 19.802], [5.786, 1.889, 14.467], [0.446, 9.193, 18.23], [3.952, 3.76, 24.366], [7.953, 0.262, 22.784], [1.139, 8.992, 21.258], [7.909, 2.014, 24.743], [7.954, 7.261, 22.784], [2.17, 0.107, 20.589], [6.053, 3.906, 19.595], [6.54, 2.012, 23.268], [9.06, 2.466, 20.401], [0.735, 10.099, 16.44], [7.473, 7.39, 16.962], [2.702, 0.262, 22.78], [5.425, 0.262, 22.976], [9.205, 0.261, 24.367], [0.174, 0.262, 22.972], [1.288, 5.514, 23.262], [4.891, 7.329, 20.748], [5.099, 2.011, 24.793], [6.541, 9.012, 23.266], [9.098, 0.485, 20.785], [5.427, 7.261, 22.975], [9.203, 3.761, 24.37], [7.908, 9.014, 24.741], [10.123, 7.212, 20.794], [2.7, 3.762, 22.782], [10.35, 5.512, 24.791], [1.537, 5.774, 14.682], [3.313, 10.449, 15.246], [1.564, 10.396, 14.79], [-0.006, 7.428, 16.822], [3.643, 2.841, 17.393], [8.913, 9.299, 17.648], [2.023, 3.491, 16.389], [8.951, 8.017, 15.965], [5.413, 1.764, 18.345], [9.023, 6.178, 14.967], [7.125, 2.609, 18.4], [3.888, 8.701, 17.633], [0.894, 5.041, 16.623], [0.153, 0.243, 19.515], [6.445, 5.715, 14.973], [9.685, 2.977, 10.333], [6.343, 5.814, 21.28], [2.378, 9.856, 18.696], [0.69, 4.432, 18.787], [6.382, 8.821, 20.997], [1.19, 2.032, 21.17], [3.959, 9.39, 20.828], [2.739, 7.067, 14.101], [3.685, 1.592, 10.0]]}, "run_times": ["melt and quench of 2 cells with the learned potential PET-MAD, 64 runs (168 atoms): 2,813 to 6,024 s each on 4 vCPUs (AMD EPYC, Intel Xeon).", "r²SCAN relaxation, 128 runs (168 atoms): 122 to 810 s each on 16 vCPUs (AMD EPYC, Intel Xeon).", "HSE06 single point, 4 runs (168 atoms): 427 to 714 s each on 16 vCPUs (AMD EPYC, Intel Xeon)."]}